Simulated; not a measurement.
{"formula": "NdCu3Ru4O12", "space_group": "Im-3", "property": "plasma frequency and Fermi velocity", "method": {"name": "r²SCAN+U (U = 3 eV on Cu)", "program": "Our DFT code and BoltzTraP2 26.3.1", "known_error": "In our tests on 28 metals, its plasma frequencies missed the measured ones by 13% in the median and were mostly too high, most of all in the magnets Fe and FeSn, at 1.7 and 2.6 times the measured."}, "notes": ["BoltzTraP2 interpolated the bands from 9335 irreducible k-points. The sums over the Fermi surface are at 300 K, without spin–orbit coupling, averaged over magnetic domains. The plasma frequency is Drude's, unscreened. All electrons are taken to have one mean free path λ, which isn't calculated. Correlations that make electrons heavier are left out.", "These figures depend on the U, and this method can leave a real Mott insulator metallic.", "These are the figures of the magnetic order that is given, and can change much with that order.", "The remaining notes are on the crystal's structure and ground state.", "Nd is calculated as trivalent, with its 4f electrons held in the core, so their moment and levels are left out. Its PAW file is pslibrary's, regenerated with an added f projector that was set by agreement with VASP.", "r²SCAN+U can choose the wrong magnetic order, or give one to a crystal that really has none."], "caution": "The crystal's structure or ground state is in some doubt; see the notes after the results.", "structure": {"cell": {"a": 7.482}, "sites": [["Nd", "2a", 0, 0, 0], ["Cu", "6b", 0, 0.5, 0.5], ["Ru", "8c", 0.25, 0.25, 0.25], ["O", "24g", 0, 0.1743, 0.3035]], "relaxed_in": "r²SCAN+U (U = 3 eV on Cu)", "starting_structure": "a measured one from the Crystallography Open Database"}, "values": {"plasma_frequency_eV": 2.0, "rms_fermi_velocity_1e5_m_per_s": 2.42, "resistivity_times_mean_free_path_1e-16_ohm_m2": 32.5, "spin_polarisation_of_current_percent": -100}, "ground_state": {"method": "r²SCAN+U", "program": "our DFT code", "energy_above_hull_meV_per_atom": 22, "magnetic_order_without_4f_moments": "ferrimagnetic", "kind_of_order_is_decided_in_this_method": false}, "notes_on_the_results": {"notes": ["The mean plasma frequency is 0.00 eV for the majority spin and 2.00 eV for the minority spin, which add in squares. In these sums the two spins have 0.00 and 0.27 states per eV and atom. With one relaxation time, the current's spin polarisation is 100%, in favour of the minority spin.", "The remaining notes are on the crystal's structure and ground state.", "The magnetic order is undecided, since the lowest states are too close to rank with confidence.", "The crystal comes out as a metal with its U, which suits insulators: a U favours moments, and an order of charges or orbitals that would open a gap can be missed.", "The ground state leaves out spin–orbit coupling, which is strong on Ru, and can change or remove the moments, and with them the order and any gap."]}, "run_times": {"this_property": ["Our DFT code, r²SCAN+U single point with band energies, 44 runs (20 atoms, 500 k-points, spin-polarised): from 43 s (bands at 214 k-points) to 1.9 min (bands at 399 k-points) on 16 vCPUs (AMD EPYC), summing to 54 min.", "BoltzTraP2, band interpolation and Boltzmann transport, 4 runs (20 atoms): from 5 s (13 bands, 64 irreducible k-points) to 14 s (15 bands, 1,166 irreducible k-points) on 4 vCPUs (AMD EPYC), summing to 31 s.", "BoltzTraP2, band interpolation and Boltzmann transport, 2 runs (20 atoms, 15 bands): 37 s (3,187 irreducible k-points) and 5.2 min (9,335 irreducible k-points) on 32 vCPUs (Intel Xeon).", "Together these used 17 vCPU-hours."]}}